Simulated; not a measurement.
{"material": "amorphous La₀.₇Al₀.₃O₁.₅ on 4H-SiC", "family": "amorphous insulators on GaN and silicon carbide", "design": {"channel": "4H-SiC", "host": "La", "guest": "Al", "share": 0.3, "nitrogen": 0}, "what": "one periodic stack of amorphous La₀.₇Al₀.₃O₁.₅ and 4H-SiC(0001), with two interfaces", "formula": "Al11La25C120H24O66Si120", "method": "Quenched from the melt with the learned potential PET-MAD, and partly relaxed in r²SCAN with the channel's inner planes held. The barriers use this stack's line-up, HSE06 edges for the channel, and dielectric-dependent PBE0 edges for the vibrating glass. The channel is two mirrored halves, whose backs are capped with hydrogen and face each other across a gap.", "check_against_measurements": {"summary": "Barriers for holes were compared with 18 photoemission values from three groups, mostly of simple oxides on GaN. A change of insulator within one group's values was 0.63 eV off, against 1.03 eV for predicting no change, but among the metal oxides alone it was hardly better than predicting no change. Barriers for electrons failed the same check (1.6 eV off, no better than no change), and oxynitrides, the interface's own dipole and the other properties are unchecked.", "properties": {"barrier for holes": {"bar": "missed, with an error in a change of 0.63 eV, where 0.5 was allowed and predicting no change gives 1.03", "least_change_taken_as_resolved": "0.65 eV"}}, "failed": {"barrier for electrons": "an error in a change of 1.63 eV, against a bar of 0.50 and 1.60 for predicting no change"}}, "known_limit": "Against 12 measured cases on GaN and SiC, ten of this method's conduction edges were within about 0.8 eV, as often high as low. MgO's was about 3 eV too low, and that of an oxide of Al and Ti 1.5 eV too high. So a change in the barrier for electrons between insulators was no better than predicting none.", "caveats": ["By our own rule, a cell is partly crystallised if its cations' strongest Bragg peak is over half a perfect crystal's. Glassy ones have 0.15 to 0.4 of it, and some lie between.", "The hybrid's gaps of these glasses can miss those of real films by about 2 eV either way. Silica's is 9.9 eV against a measured 8.9 (Afanas'ev and Stesmans, 2000), and MgO's barriers on GaN are 2.3 eV for holes and 0.1 for electrons, against a measured 1.2 and 2.8 (Supardan and colleagues, 2019)."], "quench_ps": 13.8, "partly_crystallised": false, "strongest_bragg_peak_of_the_cations": 0.299, "barriers_ev": {"electrons": 0.664, "holes": 1.705}, "r2scan_gap_at_one_k_point_ev": 0.802, "largest_force_left_ev_angstrom": 0.049, "structure_from_learned_potential": {"lattice_angstrom": [[9.228, 5.328, 0.0], [-9.228, 5.328, 0.0], [0.0, 0.0, 45.665]], "sites_fractional": [["Si", 0.9993, 0.4993, 0.5967], ["Si", 0.1664, 0.8321, 0.6022], ["Si", 0.0015, 0.0017, 0.6017], ["Si", 0.1675, 0.3388, 0.5993], ["Si", 0.3374, 0.6675, 0.6006], ["Si", 0.3329, 0.1662, 0.6023], ["Si", 0.5004, 0.5016, 0.5989], ["Si", 0.6702, 0.8359, 0.5998], ["Si", 0.4999, 0.0008, 0.5996], ["Si", 0.6682, 0.3354, 0.5981], ["Si", 0.833, 0.6681, 0.6017], ["Si", 0.8334, 0.1687, 0.6002], ["C", 0.17, 0.668, 0.5869], ["C", 0.3318, 0.9993, 0.5872], ["C", 0.1679, 0.1687, 0.5871], ["C", 0.3351, 0.5026, 0.5853], ["C", 0.5016, 0.835, 0.5863], ["C", 0.4991, 0.3332, 0.5866], ["C", 0.6685, 0.6682, 0.5859], ["C", 0.8356, 0.0026, 0.5868], ["C", 0.6666, 0.1672, 0.5854], ["C", 0.8336, 0.5032, 0.5856], ["C", 0.001, 0.8338, 0.5875], ["C", 0.9983, 0.3325, 0.5852], ["Si", 0.1673, 0.6669, 0.5451], ["Si", 0.3324, 0.9998, 0.5456], ["Si", 0.167, 0.1666, 0.5456], ["Si", 0.3338, 0.5007, 0.5447], ["Si", 0.5001, 0.8334, 0.5451], ["Si", 0.499, 0.3328, 0.5451], ["Si", 0.6673, 0.6671, 0.545], ["Si", 0.8339, 0.0004, 0.5453], ["Si", 0.6665, 0.1663, 0.5446], ["Si", 0.8336, 0.5009, 0.5445], ["Si", 0.0002, 0.8336, 0.5458], ["Si", 0.9994, 0.3329, 0.5444], ["C", 0.1667, 0.5, 0.5313], ["C", 0.3333, 0.8333, 0.5313], ["C", 0.1667, 1.0, 0.5313], ["C", 0.3333, 0.3333, 0.5313], ["C", 0.5, 0.6667, 0.5313], ["C", 0.5, 0.1667, 0.5313], ["C", 0.6667, 0.5, 0.5313], ["C", 0.8333, 0.8333, 0.5313], ["C", 0.6667, 1.0, 0.5313], ["C", 0.8333, 0.3333, 0.5313], ["C", 0.0, 0.6667, 0.5313], ["C", 0.0, 0.1667, 0.5313], ["Si", 0.1667, 0.5, 0.4898], ["Si", 0.3333, 0.8333, 0.4898], ["Si", 0.1667, 1.0, 0.4898], ["Si", 0.3333, 0.3333, 0.4898], ["Si", 0.5, 0.6667, 0.4898], ["Si", 0.5, 0.1667, 0.4898], ["Si", 0.6667, 0.5, 0.4898], ["Si", 0.8333, 0.8333, 0.4898], ["Si", 0.6667, 1.0, 0.4898], ["Si", 0.8333, 0.3333, 0.4898], ["Si", 0.0, 0.6667, 0.4898], ["Si", 0.0, 0.1667, 0.4898], ["C", 0.1667, 0.6667, 0.476], ["C", 0.3333, 0.0, 0.476], ["C", 0.1667, 0.1667, 0.476], ["C", 0.3333, 0.5, 0.476], ["C", 0.5, 0.8333, 0.476], ["C", 0.5, 0.3333, 0.476], ["C", 0.6667, 0.6667, 0.476], ["C", 0.8333, 0.0, 0.476], ["C", 0.6667, 0.1667, 0.476], ["C", 0.8333, 0.5, 0.476], ["C", 0.0, 0.8333, 0.476], ["C", 0.0, 0.3333, 0.476], ["Si", 0.1667, 0.6667, 0.4347], ["Si", 0.3333, 0.0, 0.4347], ["Si", 0.1667, 0.1667, 0.4347], ["Si", 0.3333, 0.5, 0.4347], ["Si", 0.5, 0.8333, 0.4347], ["Si", 0.5, 0.3333, 0.4347], ["Si", 0.6667, 0.6667, 0.4347], ["Si", 0.8333, 0.0, 0.4347], ["Si", 0.6667, 0.1667, 0.4347], ["Si", 0.8333, 0.5, 0.4347], ["Si", 0.0, 0.8333, 0.4347], ["Si", 0.0, 0.3333, 0.4347], ["C", 1.0, 0.5, 0.421], ["C", 0.1667, 0.8333, 0.421], ["C", 0.0, 0.0, 0.421], ["C", 0.1667, 0.3333, 0.421], ["C", 0.3333, 0.6667, 0.421], ["C", 0.3333, 0.1667, 0.421], ["C", 0.5, 0.5, 0.421], ["C", 0.6667, 0.8333, 0.421], ["C", 0.5, 1.0, 0.421], ["C", 0.6667, 0.3333, 0.421], ["C", 0.8333, 0.6667, 0.421], ["C", 0.8333, 0.1667, 0.421], ["Si", 1.0, 0.5, 0.3796], ["Si", 0.1667, 0.8333, 0.3796], ["Si", 0.0, 0.0, 0.3796], ["Si", 0.1667, 0.3333, 0.3796], ["Si", 0.3333, 0.6667, 0.3796], ["Si", 0.3333, 0.1667, 0.3796], ["Si", 0.5, 0.5, 0.3796], ["Si", 0.6667, 0.8333, 0.3796], ["Si", 0.5, 1.0, 0.3796], ["Si", 0.6667, 0.3333, 0.3796], ["Si", 0.8333, 0.6667, 0.3796], ["Si", 0.8333, 0.1667, 0.3796], ["C", 0.1667, 0.6667, 0.3658], ["C", 0.3333, 0.0, 0.3658], ["C", 0.1667, 0.1667, 0.3658], ["C", 0.3333, 0.5, 0.3658], ["C", 0.5, 0.8333, 0.3658], ["C", 0.5, 0.3333, 0.3658], ["C", 0.6667, 0.6667, 0.3658], ["C", 0.8333, 0.0, 0.3658], ["C", 0.6667, 0.1667, 0.3658], ["C", 0.8333, 0.5, 0.3658], ["C", 0.0, 0.8333, 0.3658], ["C", 0.0, 0.3333, 0.3658], ["H", 0.1667, 0.6667, 0.3423], ["H", 0.3333, 0.0, 0.3423], ["H", 0.1667, 0.1667, 0.3423], ["H", 0.3333, 0.5, 0.3423], ["H", 0.5, 0.8333, 0.3423], ["H", 0.5, 0.3333, 0.3423], ["H", 0.6667, 0.6667, 0.3423], ["H", 0.8333, 0.0, 0.3423], ["H", 0.6667, 0.1667, 0.3423], ["H", 0.8333, 0.5, 0.3423], ["H", 0.0, 0.8333, 0.3423], ["H", 0.0, 0.3333, 0.3423], ["Si", 0.0011, 0.4994, 0.9984], ["Si", 0.1597, 0.8301, 0.0005], ["Si", 0.9922, 0.99, 0.0024], ["Si", 0.1662, 0.3338, 0.0016], ["Si", 0.3327, 0.6755, 0.9994], ["Si", 0.3227, 0.1602, 0.999], ["Si", 0.498, 0.5095, 0.9984], ["Si", 0.6661, 0.8408, 0.9993], ["Si", 0.4996, 0.0039, 1.0], ["Si", 0.6671, 0.333, 0.9977], ["Si", 0.8278, 0.6644, 0.9985], ["Si", 0.8373, 0.168, 0.9999], ["C", 0.1643, 0.6662, 0.0135], ["C", 0.3299, 0.9986, 0.0134], ["C", 0.1616, 0.1636, 0.0143], ["C", 0.3325, 0.5059, 0.013], ["C", 0.4987, 0.8372, 0.0136], ["C", 0.4966, 0.335, 0.0104], ["C", 0.6652, 0.6707, 0.0127], ["C", 0.8312, 0.0012, 0.0147], ["C", 0.6675, 0.1683, 0.0127], ["C", 0.8321, 0.4989, 0.0121], ["C", 0.9948, 0.8257, 0.0147], ["C", 0.0001, 0.3352, 0.0139], ["Si", 0.1661, 0.6663, 0.0551], ["Si", 0.3327, 0.9997, 0.055], ["Si", 0.166, 0.1661, 0.0554], ["Si", 0.3337, 0.5017, 0.055], ["Si", 0.4997, 0.8339, 0.0551], ["Si", 0.4997, 0.334, 0.0539], ["Si", 0.6666, 0.6674, 0.0546], ["Si", 0.8326, 0.0002, 0.0555], ["Si", 0.6669, 0.1671, 0.0547], ["Si", 0.8332, 0.4998, 0.0543], ["Si", 0.9989, 0.8312, 0.0556], ["Si", 0.9998, 0.3338, 0.0552], ["C", 0.1667, 0.5, 0.0688], ["C", 0.3333, 0.8333, 0.0688], ["C", 0.1667, 1.0, 0.0688], ["C", 0.3333, 0.3333, 0.0688], ["C", 0.5, 0.6667, 0.0688], ["C", 0.5, 0.1667, 0.0688], ["C", 0.6667, 0.5, 0.0688], ["C", 0.8333, 0.8333, 0.0688], ["C", 0.6667, 1.0, 0.0688], ["C", 0.8333, 0.3333, 0.0688], ["C", 0.0, 0.6667, 0.0688], ["C", 0.0, 0.1667, 0.0688], ["Si", 0.1667, 0.5, 0.1103], ["Si", 0.3333, 0.8333, 0.1103], ["Si", 0.1667, 1.0, 0.1103], ["Si", 0.3333, 0.3333, 0.1103], ["Si", 0.5, 0.6667, 0.1103], ["Si", 0.5, 0.1667, 0.1103], ["Si", 0.6667, 0.5, 0.1103], ["Si", 0.8333, 0.8333, 0.1103], ["Si", 0.6667, 1.0, 0.1103], ["Si", 0.8333, 0.3333, 0.1103], ["Si", 0.0, 0.6667, 0.1103], ["Si", 0.0, 0.1667, 0.1103], ["C", 0.1667, 0.6667, 0.1241], ["C", 0.3333, 0.0, 0.1241], ["C", 0.1667, 0.1667, 0.1241], ["C", 0.3333, 0.5, 0.1241], ["C", 0.5, 0.8333, 0.1241], ["C", 0.5, 0.3333, 0.1241], ["C", 0.6667, 0.6667, 0.1241], ["C", 0.8333, 0.0, 0.1241], ["C", 0.6667, 0.1667, 0.1241], ["C", 0.8333, 0.5, 0.1241], ["C", 0.0, 0.8333, 0.1241], ["C", 0.0, 0.3333, 0.1241], ["Si", 0.1667, 0.6667, 0.1654], ["Si", 0.3333, 0.0, 0.1654], ["Si", 0.1667, 0.1667, 0.1654], ["Si", 0.3333, 0.5, 0.1654], ["Si", 0.5, 0.8333, 0.1654], ["Si", 0.5, 0.3333, 0.1654], ["Si", 0.6667, 0.6667, 0.1654], ["Si", 0.8333, 0.0, 0.1654], ["Si", 0.6667, 0.1667, 0.1654], ["Si", 0.8333, 0.5, 0.1654], ["Si", 0.0, 0.8333, 0.1654], ["Si", 0.0, 0.3333, 0.1654], ["C", 1.0, 0.5, 0.1791], ["C", 0.1667, 0.8333, 0.1791], ["C", 0.0, 0.0, 0.1791], ["C", 0.1667, 0.3333, 0.1791], ["C", 0.3333, 0.6667, 0.1791], ["C", 0.3333, 0.1667, 0.1791], ["C", 0.5, 0.5, 0.1791], ["C", 0.6667, 0.8333, 0.1791], ["C", 0.5, 1.0, 0.1791], ["C", 0.6667, 0.3333, 0.1791], ["C", 0.8333, 0.6667, 0.1791], ["C", 0.8333, 0.1667, 0.1791], ["Si", 1.0, 0.5, 0.2206], ["Si", 0.1667, 0.8333, 0.2206], ["Si", 0.0, 0.0, 0.2206], ["Si", 0.1667, 0.3333, 0.2206], ["Si", 0.3333, 0.6667, 0.2206], ["Si", 0.3333, 0.1667, 0.2206], ["Si", 0.5, 0.5, 0.2206], ["Si", 0.6667, 0.8333, 0.2206], ["Si", 0.5, 1.0, 0.2206], ["Si", 0.6667, 0.3333, 0.2206], ["Si", 0.8333, 0.6667, 0.2206], ["Si", 0.8333, 0.1667, 0.2206], ["C", 0.1667, 0.6667, 0.2344], ["C", 0.3333, 0.0, 0.2344], ["C", 0.1667, 0.1667, 0.2344], ["C", 0.3333, 0.5, 0.2344], ["C", 0.5, 0.8333, 0.2344], ["C", 0.5, 0.3333, 0.2344], ["C", 0.6667, 0.6667, 0.2344], ["C", 0.8333, 0.0, 0.2344], ["C", 0.6667, 0.1667, 0.2344], ["C", 0.8333, 0.5, 0.2344], ["C", 0.0, 0.8333, 0.2344], ["C", 0.0, 0.3333, 0.2344], ["H", 0.1667, 0.6667, 0.2578], ["H", 0.3333, 0.0, 0.2578], ["H", 0.1667, 0.1667, 0.2578], ["H", 0.3333, 0.5, 0.2578], ["H", 0.5, 0.8333, 0.2578], ["H", 0.5, 0.3333, 0.2578], ["H", 0.6667, 0.6667, 0.2578], ["H", 0.8333, 0.0, 0.2578], ["H", 0.6667, 0.1667, 0.2578], ["H", 0.8333, 0.5, 0.2578], ["H", 0.0, 0.8333, 0.2578], ["H", 0.0, 0.3333, 0.2578], ["La", 0.6202, 0.4518, 0.6744], ["O", 0.5638, 0.6619, 0.6862], ["La", 0.6567, 0.726, 0.7654], ["O", 0.9289, 0.877, 0.9062], ["O", 0.8597, 0.1077, 0.9019], ["O", 0.8167, 0.393, 0.8978], ["Al", 0.5298, 0.9525, 0.7612], ["O", 0.4438, 0.9482, 0.795], ["O", 0.6763, 0.3328, 0.6338], ["O", 0.5118, 0.0588, 0.7349], ["La", 0.3245, 0.9651, 0.678], ["La", 0.2331, 0.7085, 0.7942], ["O", 0.4119, 0.6962, 0.8295], ["O", 0.8522, 0.1721, 0.964], ["Al", 0.8668, 0.967, 0.8826], ["Al", 0.9685, 0.2491, 0.7152], ["O", 0.8272, 0.6587, 0.6371], ["O", 0.4264, 0.6324, 0.8958], ["O", 0.0878, 0.8211, 0.7761], ["La", 0.1672, 0.2131, 0.669], ["O", 0.3104, 0.8932, 0.9116], ["La", 0.4094, 0.1528, 0.8025], ["O", 0.2507, 0.9961, 0.8401], ["La", 0.0024, 0.8434, 0.8211], ["O", 0.8522, 0.1576, 0.8301], ["O", 0.621, 0.3741, 0.7277], ["Al", 0.022, 0.1632, 0.8313], ["O", 0.9731, 0.956, 0.9679], ["O", 0.3239, 0.2069, 0.7582], ["O", 0.0128, 0.5029, 0.9621], ["La", 0.8781, 0.2537, 0.7803], ["O", 0.2332, 0.728, 0.694], ["O", 0.1247, 0.3537, 0.8301], ["O", 0.6638, 0.856, 0.9639], ["O", 0.0664, 0.0931, 0.7999], ["O", 0.3793, 0.3352, 0.6987], ["O", 0.1135, 0.6866, 0.8407], ["La", 0.318, 0.5846, 0.7187], ["O", 0.9283, 0.4744, 0.8021], ["O", 0.1312, 0.9791, 0.6957], ["La", 0.8688, 0.8449, 0.6774], ["O", 0.4344, 0.3835, 0.8182], ["O", 0.3552, 0.6712, 0.6365], ["O", 0.6653, 0.825, 0.6356], ["O", 0.3323, 0.1634, 0.6379], ["O", 0.5122, 0.0165, 0.6355], ["La", 0.6415, 0.935, 0.8256], ["O", 0.4909, 0.004, 0.9631], ["O", 0.6539, 0.2656, 0.7923], ["O", 0.8722, 0.5935, 0.6923], ["O", 0.7044, 0.9923, 0.7737], ["La", 0.2489, 0.0653, 0.8855], ["O", 0.1617, 0.3574, 0.6338], ["Al", 0.6677, 0.3901, 0.8806], ["La", 0.2573, 0.3738, 0.7865], ["O", 0.6371, 0.5223, 0.8969], ["O", 0.1717, 0.334, 0.9659], ["O", 0.2566, 0.2675, 0.9076], ["Al", 0.6668, 0.1733, 0.6492], ["La", 0.2468, 0.5011, 0.929], ["La", 0.5402, 0.5837, 0.851], ["Al", 0.3277, 0.8629, 0.9488], ["O", 0.9402, 0.0872, 0.6982], ["Al", 0.4451, 0.3473, 0.7347], ["La", 0.962, 0.6288, 0.9291], ["La", 0.9725, 0.4365, 0.8539], ["O", 0.7284, 0.7811, 0.8148], ["O", 0.1729, 0.5249, 0.7626], ["O", 0.7235, 0.4494, 0.8441], ["O", 0.501, 0.5137, 0.6347], ["La", 0.0712, 0.0237, 0.7445], ["O", 0.816, 0.6542, 0.9622], ["O", 0.45, 0.5016, 0.7503], ["O", 0.1598, 0.823, 0.964], ["O", 0.9986, 0.0017, 0.6371], ["O", 0.4516, 0.7698, 0.7519], ["O", 0.5162, 0.221, 0.8908], ["O", 0.6147, 0.1976, 0.6834], ["La", 0.4694, 0.3291, 0.9364], ["O", 0.123, 0.5672, 0.8961], ["O", 0.0884, 0.401, 0.6938], ["O", 0.8543, 0.7929, 0.7337], ["Al", 0.6454, 0.2231, 0.7214], ["O", 0.8277, 0.2781, 0.7289], ["La", 0.035, 0.1263, 0.9375], ["La", 0.9082, 0.6086, 0.7432], ["Al", 0.5117, 0.6736, 0.651], ["O", 0.4928, 0.5281, 0.9618], ["O", 0.0517, 0.2352, 0.748], ["La", 0.705, 0.1665, 0.9278], ["O", 0.6676, 0.3235, 0.9613], ["O", 0.3023, 0.1449, 0.9633], ["O", 0.3339, 0.7033, 0.9624], ["O", 0.6891, 0.8458, 0.8719], ["O", 0.8216, 0.177, 0.6357], ["O", 0.1686, 0.8169, 0.6377], ["Al", 0.7479, 0.4441, 0.8056], ["La", 0.0496, 0.5739, 0.6653], ["O", 0.7558, 0.5763, 0.7815], ["La", 0.3158, 0.7529, 0.8722], ["La", 0.6711, 0.7297, 0.9266], ["O", 0.0137, 0.04, 0.8576]]}, "structure_after_r2scan": {"lattice_angstrom": [[9.228, 5.328, 0.0], [-9.228, 5.328, 0.0], [0.0, 0.0, 45.665]], "sites_fractional": [["Si", 0.9995, 0.4983, 0.591], ["Si", 0.1665, 0.8313, 0.6027], ["Si", 0.0031, 0.002, 0.6021], ["Si", 0.1688, 0.3391, 0.6003], ["Si", 0.3416, 0.6662, 0.6012], ["Si", 0.3343, 0.1648, 0.6025], ["Si", 0.5015, 0.4996, 0.5994], ["Si", 0.6709, 0.8353, 0.6001], ["Si", 0.5002, 0.999, 0.5996], ["Si", 0.6669, 0.3318, 0.5986], ["Si", 0.8327, 0.6692, 0.6025], ["Si", 0.833, 0.1666, 0.6002], ["C", 0.1705, 0.6657, 0.5877], ["C", 0.3319, 0.9974, 0.5874], ["C", 0.169, 0.1694, 0.5877], ["C", 0.3359, 0.501, 0.5858], ["C", 0.5022, 0.834, 0.5864], ["C", 0.5004, 0.3322, 0.5868], ["C", 0.6685, 0.6672, 0.5861], ["C", 0.8366, 0.002, 0.5871], ["C", 0.667, 0.1659, 0.5854], ["C", 0.8335, 0.5022, 0.5864], ["C", 0.0015, 0.8332, 0.588], ["C", 0.9989, 0.3312, 0.5853], ["Si", 0.1684, 0.6673, 0.5445], ["Si", 0.3323, 0.9998, 0.5458], ["Si", 0.1676, 0.167, 0.546], ["Si", 0.3344, 0.5003, 0.545], ["Si", 0.5006, 0.833, 0.5452], ["Si", 0.499, 0.3323, 0.5453], ["Si", 0.6674, 0.6673, 0.5452], ["Si", 0.8337, 0.9999, 0.5455], ["Si", 0.666, 0.1656, 0.5447], ["Si", 0.8325, 0.5007, 0.5441], ["Si", 0.0002, 0.834, 0.5462], ["Si", 0.9995, 0.3317, 0.5438], ["C", 0.1667, 0.5, 0.5313], ["C", 0.3333, 0.8333, 0.5313], ["C", 0.1667, 1.0, 0.5313], ["C", 0.3333, 0.3333, 0.5313], ["C", 0.5, 0.6667, 0.5313], ["C", 0.5, 0.1667, 0.5313], ["C", 0.6667, 0.5, 0.5313], ["C", 0.8333, 0.8333, 0.5313], ["C", 0.6667, 1.0, 0.5313], ["C", 0.8333, 0.3333, 0.5313], ["C", 0.0, 0.6667, 0.5313], ["C", 0.0, 0.1667, 0.5313], ["Si", 0.1667, 0.5, 0.4898], ["Si", 0.3333, 0.8333, 0.4898], ["Si", 0.1667, 1.0, 0.4898], ["Si", 0.3333, 0.3333, 0.4898], ["Si", 0.5, 0.6667, 0.4898], ["Si", 0.5, 0.1667, 0.4898], ["Si", 0.6667, 0.5, 0.4898], ["Si", 0.8333, 0.8333, 0.4898], ["Si", 0.6667, 1.0, 0.4898], ["Si", 0.8333, 0.3333, 0.4898], ["Si", 0.0, 0.6667, 0.4898], ["Si", 0.0, 0.1667, 0.4898], ["C", 0.1667, 0.6667, 0.476], ["C", 0.3333, 0.0, 0.476], ["C", 0.1667, 0.1667, 0.476], ["C", 0.3333, 0.5, 0.476], ["C", 0.5, 0.8333, 0.476], ["C", 0.5, 0.3333, 0.476], ["C", 0.6667, 0.6667, 0.476], ["C", 0.8333, 0.0, 0.476], ["C", 0.6667, 0.1667, 0.476], ["C", 0.8333, 0.5, 0.476], ["C", 0.0, 0.8333, 0.476], ["C", 0.0, 0.3333, 0.476], ["Si", 0.1667, 0.6667, 0.4347], ["Si", 0.3333, 0.0, 0.4347], ["Si", 0.1667, 0.1667, 0.4347], ["Si", 0.3333, 0.5, 0.4347], ["Si", 0.5, 0.8333, 0.4347], ["Si", 0.5, 0.3333, 0.4347], ["Si", 0.6667, 0.6667, 0.4347], ["Si", 0.8333, 0.0, 0.4347], ["Si", 0.6667, 0.1667, 0.4347], ["Si", 0.8333, 0.5, 0.4347], ["Si", 0.0, 0.8333, 0.4347], ["Si", 0.0, 0.3333, 0.4347], ["C", 1.0, 0.5, 0.421], ["C", 0.1667, 0.8333, 0.421], ["C", 0.0, 0.0, 0.421], ["C", 0.1667, 0.3333, 0.421], ["C", 0.3333, 0.6667, 0.421], ["C", 0.3333, 0.1667, 0.421], ["C", 0.5, 0.5, 0.421], ["C", 0.6667, 0.8333, 0.421], ["C", 0.5, 1.0, 0.421], ["C", 0.6667, 0.3333, 0.421], ["C", 0.8333, 0.6667, 0.421], ["C", 0.8333, 0.1667, 0.421], ["Si", 1.0, 0.5, 0.3796], ["Si", 0.1667, 0.8333, 0.3796], ["Si", 0.0, 0.0, 0.3796], ["Si", 0.1667, 0.3333, 0.3796], ["Si", 0.3333, 0.6667, 0.3796], ["Si", 0.3333, 0.1667, 0.3796], ["Si", 0.5, 0.5, 0.3796], ["Si", 0.6667, 0.8333, 0.3796], ["Si", 0.5, 1.0, 0.3796], ["Si", 0.6667, 0.3333, 0.3796], ["Si", 0.8333, 0.6667, 0.3796], ["Si", 0.8333, 0.1667, 0.3796], ["C", 0.1667, 0.6667, 0.3658], ["C", 0.3333, 0.0, 0.3658], ["C", 0.1667, 0.1667, 0.3658], ["C", 0.3333, 0.5, 0.3658], ["C", 0.5, 0.8333, 0.3658], ["C", 0.5, 0.3333, 0.3658], ["C", 0.6667, 0.6667, 0.3658], ["C", 0.8333, 0.0, 0.3658], ["C", 0.6667, 0.1667, 0.3658], ["C", 0.8333, 0.5, 0.3658], ["C", 0.0, 0.8333, 0.3658], ["C", 0.0, 0.3333, 0.3658], ["H", 0.1667, 0.6667, 0.3423], ["H", 0.3333, 0.0, 0.3423], ["H", 0.1667, 0.1667, 0.3423], ["H", 0.3333, 0.5, 0.3423], ["H", 0.5, 0.8333, 0.3423], ["H", 0.5, 0.3333, 0.3423], ["H", 0.6667, 0.6667, 0.3423], ["H", 0.8333, 0.0, 0.3423], ["H", 0.6667, 0.1667, 0.3423], ["H", 0.8333, 0.5, 0.3423], ["H", 0.0, 0.8333, 0.3423], ["H", 0.0, 0.3333, 0.3423], ["Si", 0.0015, 0.5, 0.999], ["Si", 0.1624, 0.8309, 0.0006], ["Si", 0.991, 0.9886, 0.0024], ["Si", 0.1658, 0.3341, 0.0015], ["Si", 0.3329, 0.6737, 0.0], ["Si", 0.3245, 0.1611, 0.9991], ["Si", 0.4992, 0.5077, 0.9985], ["Si", 0.6654, 0.839, 0.9996], ["Si", 0.5009, 0.0031, 0.0006], ["Si", 0.6701, 0.3311, 0.9984], ["Si", 0.8298, 0.6632, 0.9988], ["Si", 0.8393, 0.167, 0.0005], ["C", 0.1653, 0.6665, 0.014], ["C", 0.3314, 0.9995, 0.0136], ["C", 0.1616, 0.1634, 0.014], ["C", 0.3334, 0.5046, 0.0131], ["C", 0.4989, 0.836, 0.0141], ["C", 0.4986, 0.3342, 0.0106], ["C", 0.6663, 0.6696, 0.0127], ["C", 0.831, 0.9994, 0.0151], ["C", 0.669, 0.1666, 0.0133], ["C", 0.8326, 0.4984, 0.0127], ["C", 0.9967, 0.8261, 0.0147], ["C", 0.0008, 0.3353, 0.0143], ["Si", 0.1662, 0.6663, 0.0551], ["Si", 0.3328, 0.9997, 0.055], ["Si", 0.1656, 0.1658, 0.0552], ["Si", 0.3337, 0.5015, 0.0549], ["Si", 0.4998, 0.8337, 0.0552], ["Si", 0.5, 0.3338, 0.0539], ["Si", 0.6668, 0.6672, 0.0545], ["Si", 0.8325, 0.9998, 0.0556], ["Si", 0.6673, 0.1666, 0.0549], ["Si", 0.8333, 0.4997, 0.0544], ["Si", 0.9992, 0.8311, 0.0555], ["Si", 0.9999, 0.3338, 0.0552], ["C", 0.1667, 0.5, 0.0688], ["C", 0.3333, 0.8333, 0.0688], ["C", 0.1667, 1.0, 0.0688], ["C", 0.3333, 0.3333, 0.0688], ["C", 0.5, 0.6667, 0.0688], ["C", 0.5, 0.1667, 0.0688], ["C", 0.6667, 0.5, 0.0688], ["C", 0.8333, 0.8333, 0.0688], ["C", 0.6667, 1.0, 0.0688], ["C", 0.8333, 0.3333, 0.0688], ["C", 0.0, 0.6667, 0.0688], ["C", 0.0, 0.1667, 0.0688], ["Si", 0.1667, 0.5, 0.1103], ["Si", 0.3333, 0.8333, 0.1103], ["Si", 0.1667, 1.0, 0.1103], ["Si", 0.3333, 0.3333, 0.1103], ["Si", 0.5, 0.6667, 0.1103], ["Si", 0.5, 0.1667, 0.1103], ["Si", 0.6667, 0.5, 0.1103], ["Si", 0.8333, 0.8333, 0.1103], ["Si", 0.6667, 1.0, 0.1103], ["Si", 0.8333, 0.3333, 0.1103], ["Si", 0.0, 0.6667, 0.1103], ["Si", 0.0, 0.1667, 0.1103], ["C", 0.1667, 0.6667, 0.1241], ["C", 0.3333, 0.0, 0.1241], ["C", 0.1667, 0.1667, 0.1241], ["C", 0.3333, 0.5, 0.1241], ["C", 0.5, 0.8333, 0.1241], ["C", 0.5, 0.3333, 0.1241], ["C", 0.6667, 0.6667, 0.1241], ["C", 0.8333, 0.0, 0.1241], ["C", 0.6667, 0.1667, 0.1241], ["C", 0.8333, 0.5, 0.1241], ["C", 0.0, 0.8333, 0.1241], ["C", 0.0, 0.3333, 0.1241], ["Si", 0.1667, 0.6667, 0.1654], ["Si", 0.3333, 0.0, 0.1654], ["Si", 0.1667, 0.1667, 0.1654], ["Si", 0.3333, 0.5, 0.1654], ["Si", 0.5, 0.8333, 0.1654], ["Si", 0.5, 0.3333, 0.1654], ["Si", 0.6667, 0.6667, 0.1654], ["Si", 0.8333, 0.0, 0.1654], ["Si", 0.6667, 0.1667, 0.1654], ["Si", 0.8333, 0.5, 0.1654], ["Si", 0.0, 0.8333, 0.1654], ["Si", 0.0, 0.3333, 0.1654], ["C", 1.0, 0.5, 0.1791], ["C", 0.1667, 0.8333, 0.1791], ["C", 0.0, 0.0, 0.1791], ["C", 0.1667, 0.3333, 0.1791], ["C", 0.3333, 0.6667, 0.1791], ["C", 0.3333, 0.1667, 0.1791], ["C", 0.5, 0.5, 0.1791], ["C", 0.6667, 0.8333, 0.1791], ["C", 0.5, 1.0, 0.1791], ["C", 0.6667, 0.3333, 0.1791], ["C", 0.8333, 0.6667, 0.1791], ["C", 0.8333, 0.1667, 0.1791], ["Si", 1.0, 0.5, 0.2206], ["Si", 0.1667, 0.8333, 0.2206], ["Si", 0.0, 0.0, 0.2206], ["Si", 0.1667, 0.3333, 0.2206], ["Si", 0.3333, 0.6667, 0.2206], ["Si", 0.3333, 0.1667, 0.2206], ["Si", 0.5, 0.5, 0.2206], ["Si", 0.6667, 0.8333, 0.2206], ["Si", 0.5, 1.0, 0.2206], ["Si", 0.6667, 0.3333, 0.2206], ["Si", 0.8333, 0.6667, 0.2206], ["Si", 0.8333, 0.1667, 0.2206], ["C", 0.1667, 0.6667, 0.2344], ["C", 0.3333, 0.0, 0.2344], ["C", 0.1667, 0.1667, 0.2344], ["C", 0.3333, 0.5, 0.2344], ["C", 0.5, 0.8333, 0.2344], ["C", 0.5, 0.3333, 0.2344], ["C", 0.6667, 0.6667, 0.2344], ["C", 0.8333, 0.0, 0.2344], ["C", 0.6667, 0.1667, 0.2344], ["C", 0.8333, 0.5, 0.2344], ["C", 0.0, 0.8333, 0.2344], ["C", 0.0, 0.3333, 0.2344], ["H", 0.1667, 0.6667, 0.2578], ["H", 0.3333, 0.0, 0.2578], ["H", 0.1667, 0.1667, 0.2578], ["H", 0.3333, 0.5, 0.2578], ["H", 0.5, 0.8333, 0.2578], ["H", 0.5, 0.3333, 0.2578], ["H", 0.6667, 0.6667, 0.2578], ["H", 0.8333, 0.0, 0.2578], ["H", 0.6667, 0.1667, 0.2578], ["H", 0.8333, 0.5, 0.2578], ["H", 0.0, 0.8333, 0.2578], ["H", 0.0, 0.3333, 0.2578], ["La", 0.6386, 0.4527, 0.6749], ["O", 0.5796, 0.6629, 0.6863], ["La", 0.6812, 0.7135, 0.7654], ["O", 0.9551, 0.8605, 0.9071], ["O", 0.8609, 0.0705, 0.9052], ["O", 0.8371, 0.3792, 0.8982], ["Al", 0.5545, 0.9422, 0.7625], ["O", 0.4678, 0.9347, 0.7964], ["O", 0.6761, 0.3273, 0.6343], ["O", 0.5378, 0.056, 0.7381], ["La", 0.3298, 0.9519, 0.677], ["La", 0.2551, 0.6973, 0.7938], ["O", 0.4296, 0.6819, 0.8304], ["O", 0.8584, 0.1688, 0.9649], ["Al", 0.8907, 0.9489, 0.8835], ["Al", 0.9856, 0.2395, 0.7169], ["O", 0.8228, 0.6581, 0.6378], ["O", 0.453, 0.6394, 0.8968], ["O", 0.1106, 0.815, 0.7767], ["La", 0.1829, 0.213, 0.6693], ["O", 0.3257, 0.8898, 0.9119], ["La", 0.4303, 0.1373, 0.8022], ["O", 0.2816, 0.9845, 0.8417], ["La", 0.0253, 0.8307, 0.8217], ["O", 0.8719, 0.1408, 0.8317], ["O", 0.6386, 0.3659, 0.7278], ["Al", 0.0433, 0.151, 0.8325], ["O", 0.9673, 0.9531, 0.9679], ["O", 0.3426, 0.1959, 0.7581], ["O", 0.0115, 0.5062, 0.9632], ["La", 0.8949, 0.2388, 0.7821], ["O", 0.2428, 0.7137, 0.6949], ["O", 0.1428, 0.3417, 0.8313], ["O", 0.6592, 0.8511, 0.9643], ["O", 0.0912, 0.0823, 0.8015], ["O", 0.3972, 0.3367, 0.6993], ["O", 0.1297, 0.6786, 0.8402], ["La", 0.3425, 0.5755, 0.72], ["O", 0.9495, 0.4625, 0.8025], ["O", 0.1519, 0.9829, 0.6956], ["La", 0.8775, 0.8499, 0.6776], ["O", 0.4522, 0.3656, 0.8199], ["O", 0.3609, 0.6689, 0.6372], ["O", 0.6673, 0.8257, 0.6358], ["O", 0.3365, 0.1606, 0.638], ["O", 0.5149, 0.013, 0.6355], ["La", 0.663, 0.9177, 0.8262], ["O", 0.4935, 0.0033, 0.9639], ["O", 0.6753, 0.2527, 0.796], ["O", 0.8909, 0.5564, 0.6908], ["O", 0.7281, 0.9788, 0.7748], ["La", 0.2752, 0.0666, 0.8857], ["O", 0.1565, 0.3602, 0.6347], ["Al", 0.6923, 0.386, 0.8815], ["La", 0.2779, 0.3598, 0.788], ["O", 0.6656, 0.5192, 0.899], ["O", 0.1704, 0.3367, 0.9659], ["O", 0.2778, 0.2709, 0.9081], ["Al", 0.6691, 0.1687, 0.6493], ["La", 0.2721, 0.5059, 0.9289], ["La", 0.5592, 0.5727, 0.8525], ["Al", 0.3334, 0.8601, 0.9492], ["O", 0.9515, 0.0812, 0.698], ["Al", 0.4626, 0.3378, 0.7348], ["La", 0.9715, 0.6279, 0.9284], ["La", 0.9942, 0.4294, 0.8544], ["O", 0.7486, 0.7636, 0.8145], ["O", 0.1958, 0.5114, 0.763], ["O", 0.7523, 0.4514, 0.8453], ["O", 0.502, 0.5085, 0.6354], ["La", 0.0923, 0.0103, 0.7456], ["O", 0.8206, 0.6508, 0.9626], ["O", 0.4711, 0.4907, 0.7518], ["O", 0.1669, 0.8259, 0.9642], ["O", 0.005, 0.0045, 0.6375], ["O", 0.4729, 0.7596, 0.7531], ["O", 0.5383, 0.2192, 0.8919], ["O", 0.6207, 0.183, 0.6842], ["La", 0.4903, 0.3313, 0.9368], ["O", 0.1428, 0.567, 0.896], ["O", 0.1125, 0.3896, 0.6959], ["O", 0.8752, 0.7775, 0.7317], ["Al", 0.6638, 0.2149, 0.7215], ["O", 0.8472, 0.2735, 0.7298], ["La", 0.0579, 0.1272, 0.938], ["La", 0.9256, 0.5882, 0.7416], ["Al", 0.5202, 0.6709, 0.6514], ["O", 0.4958, 0.5243, 0.962], ["O", 0.0638, 0.2168, 0.7494], ["La", 0.7142, 0.1532, 0.9288], ["O", 0.6745, 0.317, 0.9624], ["O", 0.3057, 0.15, 0.9634], ["O", 0.3348, 0.7004, 0.9633], ["O", 0.718, 0.8257, 0.8712], ["O", 0.8265, 0.1796, 0.6357], ["O", 0.17, 0.8094, 0.638], ["Al", 0.7705, 0.4356, 0.8066], ["La", 0.0789, 0.5535, 0.665], ["O", 0.7777, 0.5611, 0.7806], ["La", 0.3315, 0.7525, 0.8714], ["La", 0.6931, 0.7349, 0.9281], ["O", 0.0405, 0.0338, 0.8596]]}, "definitions": "The barrier for holes is the channel's valence edge less the insulator's, and that for electrons is the insulator's conduction edge less the channel's. By our own rule, the glass's valence edge passes over one filled level for every 20 anions, which in oxides usually puts it 0.2 to 0.7 eV under the highest, and with nitrogen can put it further. Its conduction edge passes over up to as many empty levels that are spread over fewer than ten atoms.", "run_times": ["r²SCAN and HSE06 on the channel's crystal (8 atoms): 8 s on 16 vCPUs (Intel Xeon).", "melt, quench and vibrations of the glass with PET-MAD, 6 runs (100 atoms): 1,392 to 1,941 s each on 4 vCPUs (AMD EPYC).", "r²SCAN relaxation of the glass in the DFT code, 6 runs (100 atoms): 110 to 1,092 s each on 16 vCPUs (AMD EPYC, Intel Xeon).", "levels of the glass in the DFT code, once with HSE06 and twice with dielectric-dependent PBE0, 6 runs (100 atoms): 223 to 820 s each on 16 vCPUs (AMD EPYC, Intel Xeon).", "melt and quench of the insulator on the channel with PET-MAD, 10 runs (270 atoms): 967 to 1,431 s each on 16 vCPUs (AMD EPYC).", "r²SCAN relaxation of the stack in the DFT code, 10 runs (366 atoms): 293 to 808 s each on 16 vCPUs (AMD EPYC, Intel Xeon)."]}